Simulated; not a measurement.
{"formula": "Ti3PtN", "space_group": "Imma", "property": "Bader charges", "method": {"name": "r²SCAN, with Bader's analysis of the density", "program": "our DFT code", "known_error": "In our tests on over 100 crystals, our DFT code's and VASP's mean charges of an element differed by 0.01 e in the median, and by about 0.3 e at most, in perchlorates, where our DFT code's match a calculation with all the electrons."}, "notes": ["A Bader charge is not an oxidation state: in a salt it's usually smaller, and in an alloy it also counts how the atoms share the space.", "Our own script averages the atoms' charges, and gives any maximum of the density on a bond between two like atoms of a non-metal or metalloid to those atoms.", "Electrons between the atoms, as in an electride, count as an atom's unless the density has a maximum there.", "The values leave out spin–orbit coupling."], "structure": {"cell": {"a": 5.777, "b": 8.132, "c": 5.802}, "sites": [["Ti", "4e", 0, 0.25, 0.0586], ["Ti", "8g", 0.25, 0.5319, 0.25], ["Pt", "4e", 0, 0.25, 0.5029], ["N", "4a", 0, 0, 0]], "relaxed_in": "r²SCAN", "starting_structure": "a calculated one from the Open Quantum Materials Database"}, "values": {"mean_charges_e": {"Ti": 1.53, "Pt": -2.63, "N": -1.96}, "mean_basin_volumes_Å3": {"Ti": 9.6, "Pt": 28.3, "N": 11.1}}, "ground_state": {"method": "r²SCAN", "program": "our DFT code", "energy_above_hull_meV_per_atom": 0, "magnetic_order": "none"}, "run_times": {"this_property": ["Our DFT code, r²SCAN single point with Bader charges (10 atoms, 9×9×9 k-mesh): 51 s on 4 vCPUs (Intel Xeon)."]}}